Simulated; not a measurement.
{"material": "amorphous Ti₀.₈La₀.₂O₁.₉ on 4H-SiC", "family": "amorphous insulators on GaN and silicon carbide", "design": {"channel": "4H-SiC", "host": "Ti", "guest": "La", "share": 0.2, "nitrogen": 0}, "what": "one cell of amorphous Ti₀.₈La₀.₂O₁.₉", "formula": "La8Ti32O76", "method": "Quenched from the melt with the learned potential PET-MAD, which also gave the vibrations, and relaxed with its cell in r²SCAN (our DFT code). The gap with vibrations is from one snapshot, so its difference from the gap at rest is noisy. A gap is at Γ. It passes over one filled level for every 20 anions, and up to as many empty ones that are spread over fewer than ten atoms. The number of empty levels that are passed over is 1 in r²SCAN, 1 in HSE06, and in dielectric-dependent PBE0 1 at rest and 2 in the snapshot. So those four gaps may not all end on the same level. With 1 empty level passed over in each, and the same filled ones, the gaps would be 3.53, 4.72, 5.26 and 5.11 eV. Our DFT code is version 0.2.0, and VASP is version 6.6.1, in our patched build r10. PET-MAD gives forces in two ways, as the gradient of its energy and by a quicker direct prediction, which needn't agree with it. This cell was quenched with the gradient, and the glasses in the method's own check against measurements with the direct forces. The optical permittivity is from r²SCAN in VASP.", "check_against_measurements": {"summary": "Barriers for holes were compared with 18 photoemission values from three groups, mostly of simple oxides on GaN. A change of insulator within one group's values was 0.63 eV off, against 1.03 eV for predicting no change, but among the metal oxides alone it was hardly better than predicting no change. Barriers for electrons failed the same check (1.6 eV off, no better than no change), and oxynitrides, the interface's own dipole and the other properties are unchecked.", "properties": {"barrier for holes": {"bar": "missed, with an error in a change of 0.63 eV, where 0.5 was allowed and predicting no change gives 1.03", "least_change_taken_as_resolved": "0.65 eV"}}, "failed": {"barrier for electrons": "an error in a change of 1.63 eV, against a bar of 0.50 and 1.60 for predicting no change"}}, "known_limit": "Against 12 measured cases on GaN and SiC, ten of this method's conduction edges were within about 0.8 eV, as often high as low. MgO's was about 3 eV too low, and that of an oxide of Al and Ti 1.5 eV too high. So a change in the barrier for electrons between insulators was no better than predicting none.", "caveats": ["By our own rule, a cell is partly crystallised if its cations' strongest Bragg peak is over half a perfect crystal's. Glassy ones have 0.15 to 0.4 of it, and some lie between.", "The hybrid's gaps of these glasses can miss those of real films by about 2 eV either way. Silica's is 9.9 eV against a measured 8.9 (Afanas'ev and Stesmans, 2000), and MgO's barriers on GaN are 2.3 eV for holes and 0.1 for electrons, against a measured 1.2 and 2.8 (Supardan and colleagues, 2019)."], "quench_ps": 14.1, "partly_crystallised": false, "density_g_cm3": 3.842, "optical_permittivity_zz": 4.416, "gap_ev": {"r2scan": 3.526, "hse06": 4.716, "dielectric_dependent_pbe0": 5.256, "dielectric_dependent_pbe0_with_vibrations": 5.146}, "cations": {"La": {"anions_around": 7.5, "median_bond_angstrom": 2.524}, "Ti": {"anions_around": 5.219, "median_bond_angstrom": 1.905}}, "largest_force_left_ev_angstrom": 0.051, "structure_from_learned_potential": {"lattice_angstrom": [[11.853, 0.0, 0.0], [0.0, 11.853, 0.0], [0.0, 0.0, 11.853]], "sites_fractional": [["O", 0.9049, 0.1281, 0.3278], ["Ti", 0.4954, 0.506, 0.3397], ["O", 0.4655, 0.7294, 0.5897], ["Ti", 0.9635, 0.6573, 0.162], ["Ti", 0.564, 0.245, 0.2994], ["O", 0.2332, 0.3427, 0.4245], ["O", 0.2071, 0.5869, 0.3533], ["Ti", 0.5524, 0.6157, 0.1196], ["La", 0.7763, 0.1682, 0.9523], ["O", 0.025, 0.7986, 0.6446], ["O", 0.7967, 0.5566, 0.4168], ["O", 0.8761, 0.6277, 0.6456], ["O", 0.8873, 0.2836, 0.1043], ["O", 0.481, 0.1089, 0.8961], ["Ti", 0.9949, 0.3995, 0.1118], ["O", 0.7469, 0.2711, 0.5531], ["O", 0.997, 0.5232, 0.2482], ["Ti", 0.9581, 0.5227, 0.3989], ["O", 0.5026, 0.4996, 0.0312], ["O", 0.0343, 0.9543, 0.491], ["O", 0.2445, 0.4068, 0.1112], ["Ti", 0.2286, 0.4954, 0.471], ["O", 0.4469, 0.3682, 0.2629], ["Ti", 0.6696, 0.8237, 0.7552], ["O", 0.8599, 0.4936, 0.0885], ["O", 0.4903, 0.3849, 0.8046], ["Ti", 0.7675, 0.5461, 0.7168], ["La", 0.8511, 0.8375, 0.5369], ["O", 0.3676, 0.2835, 0.9945], ["Ti", 0.573, 0.7767, 0.4792], ["O", 0.0376, 0.8256, 0.8933], ["La", 0.1654, 0.7767, 0.397], ["Ti", 0.0581, 0.6779, 0.9251], ["O", 0.4267, 0.7279, 0.0737], ["O", 0.177, 0.6087, 0.5781], ["Ti", 0.581, 0.4175, 0.9251], ["O", 0.0401, 0.3135, 0.238], ["O", 0.6037, 0.3828, 0.4019], ["O", 0.8622, 0.3678, 0.3764], ["O", 0.6773, 0.6535, 0.025], ["Ti", 0.4198, 0.2366, 0.8159], ["O", 0.0657, 0.5784, 0.0535], ["Ti", 0.0303, 0.6538, 0.6269], ["O", 0.2346, 0.8412, 0.5976], ["Ti", 0.342, 0.8073, 0.9753], ["O", 0.8221, 0.0305, 0.5223], ["Ti", 0.4864, 0.9581, 0.8344], ["Ti", 0.2318, 0.3584, 0.9465], ["O", 0.2975, 0.7941, 0.2538], ["O", 0.1078, 0.1562, 0.4225], ["O", 0.2905, 0.4337, 0.6334], ["O", 0.6338, 0.5386, 0.2327], ["Ti", 0.7144, 0.6525, 0.3178], ["Ti", 0.953, 0.0949, 0.4721], ["O", 0.6511, 0.8565, 0.5947], ["O", 0.4205, 0.943, 0.6933], ["O", 0.4761, 0.9551, 0.1824], ["O", 0.9252, 0.2551, 0.8317], ["O", 0.7423, 0.1685, 0.7488], ["Ti", 0.849, 0.2501, 0.6816], ["O", 0.2615, 0.2029, 0.2204], ["O", 0.5985, 0.7539, 0.209], ["O", 0.0952, 0.4083, 0.738], ["O", 0.9696, 0.1976, 0.5928], ["O", 0.3392, 0.6344, 0.7286], ["O", 0.6425, 0.0356, 0.0507], ["O", 0.4299, 0.5984, 0.2388], ["O", 0.0652, 0.3654, 0.9732], ["O", 0.2599, 0.49, 0.8865], ["Ti", 0.1165, 0.9522, 0.6298], ["Ti", 0.4967, 0.0611, 0.0689], ["Ti", 0.2266, 0.5347, 0.7343], ["O", 0.6026, 0.8405, 0.8973], ["O", 0.5783, 0.6243, 0.4272], ["O", 0.5486, 0.152, 0.4083], ["O", 0.6812, 0.4827, 0.6059], ["O", 0.0554, 0.4527, 0.4863], ["O", 0.0688, 0.7433, 0.2188], ["La", 0.1734, 0.2555, 0.6169], ["Ti", 0.8604, 0.2569, 0.2639], ["Ti", 0.9773, 0.4007, 0.8263], ["Ti", 0.9337, 0.9182, 0.8361], ["O", 0.4791, 0.854, 0.3925], ["O", 0.8554, 0.9796, 0.9509], ["O", 0.9215, 0.5488, 0.8674], ["O", 0.6299, 0.2915, 0.9783], ["O", 0.3891, 0.9539, 0.9879], ["O", 0.9932, 0.6714, 0.4583], ["O", 0.263, 0.2623, 0.8151], ["O", 0.0133, 0.0043, 0.7402], ["O", 0.4854, 0.1846, 0.163], ["O", 0.8204, 0.8425, 0.7553], ["O", 0.6617, 0.6652, 0.7361], ["Ti", 0.8081, 0.5766, 0.9782], ["La", 0.4828, 0.5287, 0.6342], ["La", 0.2458, 0.6111, 0.1511], ["Ti", 0.4495, 0.8208, 0.2415], ["O", 0.7103, 0.2359, 0.2493], ["O", 0.7131, 0.4899, 0.8703], ["O", 0.619, 0.9844, 0.7599], ["O", 0.8273, 0.7054, 0.2248], ["O", 0.2039, 0.0679, 0.6309], ["O", 0.4552, 0.1942, 0.6804], ["O", 0.899, 0.7095, 0.012], ["Ti", 0.1577, 0.2535, 0.3233], ["La", 0.6172, 0.0997, 0.5946], ["O", 0.7162, 0.7858, 0.4032], ["O", 0.2069, 0.7294, 0.9826], ["La", 0.7198, 0.8458, 0.0629], ["Ti", 0.3603, 0.7991, 0.6758], ["Ti", 0.357, 0.2993, 0.1509], ["Ti", 0.7338, 0.4019, 0.4741], ["O", 0.8624, 0.4074, 0.7044], ["O", 0.0995, 0.6321, 0.7796], ["O", 0.3928, 0.509, 0.4561], ["O", 0.395, 0.8033, 0.8353]]}, "structure_after_r2scan": {"lattice_angstrom": [[11.853, 0.028, -0.03], [0.028, 12.003, -0.15], [-0.03, -0.15, 11.726]], "sites_fractional": [["O", 0.9084, 0.1226, 0.3222], ["Ti", 0.4985, 0.5065, 0.3375], ["O", 0.4648, 0.7284, 0.5884], ["Ti", 0.9652, 0.6543, 0.1605], ["Ti", 0.5637, 0.2473, 0.2989], ["O", 0.2352, 0.3423, 0.4186], ["O", 0.2086, 0.5822, 0.35], ["Ti", 0.5528, 0.619, 0.12], ["La", 0.7655, 0.1647, 0.9472], ["O", 0.0287, 0.7955, 0.6393], ["O", 0.7985, 0.5487, 0.4142], ["O", 0.8752, 0.6278, 0.6402], ["O", 0.8823, 0.2805, 0.1029], ["O", 0.4753, 0.1091, 0.9016], ["Ti", 0.9885, 0.3924, 0.1111], ["O", 0.741, 0.2672, 0.5509], ["O", 0.9964, 0.5179, 0.2418], ["Ti", 0.9601, 0.5166, 0.3963], ["O", 0.502, 0.5074, 0.0251], ["O", 0.0355, 0.9552, 0.4911], ["O", 0.2429, 0.4082, 0.1122], ["Ti", 0.2314, 0.4937, 0.4683], ["O", 0.4481, 0.3696, 0.26], ["Ti", 0.6705, 0.8216, 0.7625], ["O", 0.8622, 0.4924, 0.0777], ["O", 0.4866, 0.3864, 0.7993], ["Ti", 0.7719, 0.548, 0.7173], ["La", 0.8536, 0.8436, 0.5453], ["O", 0.3667, 0.2886, 0.9921], ["Ti", 0.5792, 0.7758, 0.4841], ["O", 0.0415, 0.8335, 0.8972], ["La", 0.1644, 0.7702, 0.4036], ["Ti", 0.0654, 0.6875, 0.9268], ["O", 0.4292, 0.732, 0.0779], ["O", 0.1774, 0.6085, 0.5762], ["Ti", 0.5786, 0.4205, 0.9204], ["O", 0.0376, 0.3088, 0.238], ["O", 0.6056, 0.3851, 0.3989], ["O", 0.8644, 0.3605, 0.3788], ["O", 0.6782, 0.6579, 0.0264], ["Ti", 0.4208, 0.2377, 0.8181], ["O", 0.0698, 0.5859, 0.0458], ["Ti", 0.0295, 0.6518, 0.6243], ["O", 0.2347, 0.8445, 0.601], ["Ti", 0.349, 0.8079, 0.9751], ["O", 0.8223, 0.0326, 0.5186], ["Ti", 0.4869, 0.9608, 0.8354], ["Ti", 0.2292, 0.3623, 0.9443], ["O", 0.3044, 0.7907, 0.2685], ["O", 0.1103, 0.1583, 0.4242], ["O", 0.2895, 0.4363, 0.6318], ["O", 0.6359, 0.5393, 0.2292], ["Ti", 0.7189, 0.6463, 0.3217], ["Ti", 0.9546, 0.0927, 0.4694], ["O", 0.6529, 0.8583, 0.6012], ["O", 0.4211, 0.9425, 0.6932], ["O", 0.4716, 0.957, 0.1875], ["O", 0.9145, 0.2612, 0.8318], ["O", 0.7396, 0.1639, 0.7436], ["Ti", 0.8458, 0.2476, 0.679], ["O", 0.2594, 0.2021, 0.2135], ["O", 0.5989, 0.7555, 0.2148], ["O", 0.0926, 0.4083, 0.7388], ["O", 0.9684, 0.197, 0.592], ["O", 0.3381, 0.6364, 0.7314], ["O", 0.6389, 0.0337, 0.0537], ["O", 0.4313, 0.5949, 0.2364], ["O", 0.0624, 0.3668, 0.9722], ["O", 0.2581, 0.4928, 0.8885], ["Ti", 0.1146, 0.954, 0.6338], ["Ti", 0.4931, 0.0598, 0.0726], ["Ti", 0.2268, 0.5376, 0.7352], ["O", 0.6074, 0.8418, 0.9047], ["O", 0.5804, 0.6246, 0.4264], ["O", 0.5439, 0.1594, 0.4088], ["O", 0.6803, 0.4825, 0.6059], ["O", 0.0581, 0.4496, 0.4853], ["O", 0.071, 0.7386, 0.2204], ["La", 0.1736, 0.2585, 0.6126], ["Ti", 0.8605, 0.2513, 0.2643], ["Ti", 0.9706, 0.4037, 0.8224], ["Ti", 0.9315, 0.9194, 0.8447], ["O", 0.4936, 0.8624, 0.4], ["O", 0.8533, 0.9827, 0.9604], ["O", 0.9077, 0.5503, 0.8524], ["O", 0.6232, 0.2934, 0.9712], ["O", 0.3866, 0.9538, 0.9888], ["O", 0.9928, 0.6636, 0.4545], ["O", 0.2646, 0.2662, 0.8113], ["O", 0.9995, 0.9993, 0.7371], ["O", 0.4837, 0.1865, 0.1624], ["O", 0.8224, 0.8368, 0.7643], ["O", 0.6644, 0.6664, 0.7357], ["Ti", 0.8063, 0.5806, 0.9748], ["La", 0.4844, 0.5299, 0.635], ["La", 0.2485, 0.6131, 0.1488], ["Ti", 0.4531, 0.826, 0.2494], ["O", 0.7101, 0.2301, 0.2492], ["O", 0.7072, 0.4925, 0.8672], ["O", 0.6207, 0.985, 0.7686], ["O", 0.8282, 0.6996, 0.2252], ["O", 0.196, 0.0712, 0.6423], ["O", 0.4588, 0.1877, 0.6835], ["O", 0.9011, 0.71, 0.0112], ["Ti", 0.1572, 0.2509, 0.3202], ["La", 0.615, 0.093, 0.5918], ["O", 0.7242, 0.7784, 0.4118], ["O", 0.2122, 0.7352, 0.9812], ["La", 0.7223, 0.8485, 0.0719], ["Ti", 0.3617, 0.7993, 0.6764], ["Ti", 0.3545, 0.3009, 0.1495], ["Ti", 0.7346, 0.3978, 0.4769], ["O", 0.8614, 0.4051, 0.6946], ["O", 0.0969, 0.6325, 0.7801], ["O", 0.3948, 0.5095, 0.4553], ["O", 0.4064, 0.8033, 0.8346]]}, "run_times": ["r²SCAN and HSE06 on the channel's crystal in our DFT code (8 atoms): 8 s on 16 vCPUs (Intel Xeon).", "melt and quench of the insulator on the channel with PET-MAD, 10 runs (267 atoms): 861 to 1,700 s each on 16 vCPUs (AMD EPYC, Intel Xeon).", "r²SCAN relaxation of the stack in our DFT code, 10 runs (363 atoms): 180 to 824 s each on 16 vCPUs (AMD EPYC, Intel Xeon).", "melt, quench and vibrations of the glass with PET-MAD, on its energy's gradient, 6 runs (116 atoms): 4,289 to 5,906 s each on 4 vCPUs (AMD EPYC).", "r²SCAN relaxation of the glass in our DFT code, 6 runs (116 atoms): 348 to 1,208 s each on 16 vCPUs (AMD EPYC, Intel Xeon).", "levels of the glass in our DFT code, once with HSE06 and twice with dielectric-dependent PBE0, 6 runs (116 atoms): 371 to 544 s each on 16 vCPUs (AMD EPYC)."]}